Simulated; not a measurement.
{"formula": "Ba3Cu2Au4", "space_group": "C2/m", "property": "Mössbauer parameters", "of": {"nucleus": "197Au"}, "method": {"name": "r²SCAN", "program": "dft", "known_error": "Those of linear gold(I) were 11 to 38% too small, and those of square-planar gold(III) up to 1.9 mm/s off, most of all where the measured one is near zero."}, "notes": ["Spin–orbit coupling is left out, which can move the gradients at and beside Au. In our tests it moved some heavy elements' by next to nothing, and Bi's in Bi₂Se₃ by over half.", "The line was fitted to shifts from −1.47 to +2.45 mm/s, so one outside that range may be further off."], "values": {"sites": {"Au1": {"isomer_shift_mm_per_s": null, "quadrupole_splitting_mm_per_s": 2.84, "Vzz_1e21_V_per_m2": 25.6, "asymmetry": 0.52, "Vzz_axis": "at 90° to its shortest bond (to Cu)"}, "Au2": {"isomer_shift_mm_per_s": null, "quadrupole_splitting_mm_per_s": 2.74, "Vzz_1e21_V_per_m2": 24.8, "asymmetry": 0.51, "Vzz_axis": "at 89° to its shortest bond (to Cu)"}}}, "structure": {"cell": {"a": 11.869, "b": 4.642, "c": 9.174, "beta": 104.74}, "sites": [["Ba", "2a", 0, 0, 0], ["Ba", "4i", 0.3355, 0, 0.3329], ["Cu", "4i", 0.3897, 0, 0.7164], ["Au", "4i", 0.0622, 0, 0.381], ["Au", "4i", 0.2849, 0, 0.9311]], "relaxed_in": "r²SCAN", "starting_structure": "a calculated one from the Alexandria database"}, "ground_state": {"method": "r²SCAN", "program": "dft", "energy_above_hull_meV_per_atom": 28, "magnetic_order": "none"}, "notes_on_the_results": {"notes": ["The parameters are for atoms at rest. Velocities are for the γ ray of 77.3 keV. The splitting has the sign of eQVzz, for the ground level's tabulated quadrupole moment Q of +547 mb (Stone, IAEA, INDC(NDS)-0833, 2021). A site's number counts its element's sites in the structure's order.", "At Au1 the isomer shift comes out as +6.25 mm/s.", "At Au2 the isomer shift comes out as +6.11 mm/s.", "By Löwdin's projections in the DFT code, Au1's d orbitals hold 9.74 electrons, and dxy + dx²−y² − (dxz + dyz)/2 − dz² is −0.01, with z along the axis of Vzz; Au2's d orbitals hold 9.74 electrons, and dxy + dx²−y² − (dxz + dyz)/2 − dz² is 0.00, with z along the axis of Vzz. These counts move charge from anions to cations, so they compare only between sites with like neighbours, and to about 0.03 electron. A positive imbalance makes Vzz more positive, but uneven p orbitals, which aren't counted, often outweigh it.", "The isomer shift is against a source in Pt, from the density at the nucleus by a straight line that is fitted to the measured shifts of 12 sites. It misses those by nearly a fifth of their range, so the shift isn't given as a value."]}, "run_times": {"this_property": ["r²SCAN single point with electric field gradients (9 atoms, 1,728 k-points): 85 s on 16 vCPUs (Intel Xeon).", "r²SCAN single point with electric field gradients on a coarser k-mesh as a check (9 atoms, 768 k-points): 2.2 min on 4 vCPUs (Intel Xeon).", "r²SCAN single point (9 atoms, 450 k-points): 24 s on 16 vCPUs (AMD EPYC).", "Together these used 38 vCPU-minutes."]}}